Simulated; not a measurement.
{"formula": "Ga7BN8", "space_group": "Cm", "property": "point defect", "of": {"defect": "N vacancy", "site": ["N", "4b", 0.0777, 0.2775, 0.5267]}, "method": {"name": "r²SCAN supercell at one k-point, searched from several starting structures in PBEsol, corrected for its size, and set against HSE06's band edges, with the energies of the states that are stable or nearly so from a larger supercell of 128 atoms", "program": "VASP 6.6.1, with our DFT code for the band edges and the permittivity, and pydefect 0.10.1 for the correction", "known_error": "Seven anion vacancies' levels were 0.6 eV from measured ones on average; formation energies were 0.5 eV off for Schottky and Frenkel pairs, nearly all in halides, and a like calculation of neutral oxygen vacancies was 0.8 eV off; those tests had no larger supercell."}, "notes": ["The remaining notes are on the crystal's structure and ground state.", "The gap in r²SCAN is typically 20 to 30% too narrow, by our tests."], "caution": "Some of these results are doubtful; see the notes after them.", "structure": {"cell": {"a": 10.127, "b": 6.215, "c": 7.377, "beta": 133.1}, "sites": [["Ga", "2a", 0, 0, 0], ["Ga", "2a", 0.0972, 0, 0.6761], ["Ga", "2a", 0.5184, 0, 0.0025], ["Ga", "4b", 0.2661, 0.2506, 0.5136], ["Ga", "4b", 0.3446, 0.2446, 0.1737], ["B", "2a", 0.5934, 0, 0.6744], ["N", "2a", 0.3287, 0, 0.0038], ["N", "2a", 0.4301, 0, 0.6711], ["N", "2a", 0.792, 0, 0.9683], ["N", "2a", 0.9101, 0, 0.6752], ["N", "4b", 0.0777, 0.2775, 0.5267], ["N", "4b", 0.1548, 0.2452, 0.1754]], "relaxed_in": "r²SCAN", "starting_structure": "an ordered model of a disordered alloy, made by putting other elements into a structure from the Materials Project or the Crystallography Open Database and relaxing it with the learned potential PET-OMat"}, "values": {"host_band_gap_eV": 3.4, "stable_charges": [2, 1, 0], "further_charges_may_be_stable": true, "transition_levels": [{"charges": "+2/+1", "above_valence_band_eV": 0.28, "below_conduction_band_eV": 3.12}, {"charges": "+1/0", "above_valence_band_eV": null, "below_conduction_band_eV": null}], "formation_energy_with_fermi_level_at_valence_band_top_eV": {"+2": -1.48, "+1": -1.21, "0": null, "-1": 5.47}, "formation_energy_with_fermi_level_in_mid_gap_eV": 0.49, "growth_for_these_energies": {"favours_the_defect": "most", "chemical_potentials_from_elements_at_0_K_eV": {"N": -1.31}, "in_equilibrium_with": ["the phases into which the crystal would decompose, in its place", "elemental Ga", "solid BN from the Materials Project"]}, "opposite_growth": {"chemical_potentials_from_elements_at_0_K_eV": {"N": -1.03}, "in_equilibrium_with": ["the phases into which the crystal would decompose, in its place", "N₂ gas at 1000 K and 1 bar"], "adds_to_formation_energy_eV": 0.28}, "unpaired_electrons": {"+2": 1, "+1": 0, "0": 1}}, "ground_state": {"method": "r²SCAN", "program": "our DFT code", "energy_above_hull_meV_per_atom": 136, "magnetic_order": "none"}, "notes_on_the_results": {"notes": ["Charges from +3 to −1 were calculated, in a supercell of 64 atoms whose images lie 9.6 Å apart. There, at one mean-value k-point, away from Γ, VASP relaxed 31 defect structures with PBEsol, and then, with r²SCAN, the best at each charge that the defect held. A relaxation stops, often at its first step in the second functional, once it is predicted to gain under 4 meV more in the first or 8 meV in the second, and that gain is counted. One that runs out of steps may have up to 50 meV left. The size correction (after Kumagai and Oba) uses a static permittivity of 10.2 to 10.7 by axis. Each of three sites of N had its own search through the charges. The numbers here are for the site N5, on which the defect costs least in r²SCAN, to within 0.1 eV, in mid-gap. Of the six sites that N has, only three were calculated.", "Aligned by the mean electrostatic potential, HSE06's valence-band top lies 0.57 eV below r²SCAN's, and its conduction-band bottom 0.30 eV above r²SCAN's, whose gap is 2.53 eV with the supercell's settings. Unless it is said below, a deep level stays put while those edges move, so its depth changes by that edge's shift.", "With r²SCAN, VASP also relaxed the states that are stable or nearly so in a larger supercell, of 128 atoms whose images lie 11.9 Å apart, and corrected them likewise. That changed their energies by +0.22 eV at +2, +0.20 eV at +1, +0.29 eV at 0, +0.27 eV at 0 with the electron trapped and +0.41 eV at −1. The results include those changes, while the structures, the relaxation that follows a capture and any other state's energy are the first cell's. Counting from the valence-band top, the first cell alone gave (+2/+1) at 0.30 eV; (+1/0) at 2.88 eV. Not all of that is settled. A still larger cell might move the formation energy by up to as much again, either way.", "It isn't known whether the defect can turn negative.", "At a charge of +2, with one unpaired electron and 45% of the atoms' spin on three Ga and one N, its nearest B (at first 1.70 Å away) moves about 0.55 Å outwards, and its 3 nearest Ga (at first 1.99 Å away) move about 0.2 Å outwards. At a charge of +1, its nearest B (at first 1.70 Å away) moves about 0.55 Å outwards, and its 3 nearest Ga (at first 1.99 Å away) move by under 0.05 Å on average. At a charge of 0 the defect has the localised electron. 22% of its orbital is on one Ga, with 28% in all on two more Ga and 7% on one N nearby. The first Ga's 3 bonds to N, of 1.90 to 1.96 Å, lengthen by 0.03 Å. Farther out, one Ga at 2.92 Å moves most, by 0.17 Å inwards.", "These energies put the crystal 136 meV per atom above its competing phases of other formulas, so it is taken as level with them, which narrows the chemical potentials' range or fixes them.", "The following capture's numbers are only for information, and aren't settled, since the energy of one of its two charges isn't. At a charge of 0 the defect can capture a hole from the valence-band top, which frees 2.95 eV. The atoms then move, by 2.2 amu^½ Å in mass-weighted distance, and give 0.59 eV to phonons, so the emission peaks at 2.36 eV. Of that relaxation, 0.19 eV is the correction for the cell's size, mostly for the ions' polarisation beyond it. The motion and its forces are only those within the cell. By the forces that set off that motion, the phonons' mean energy is 59 meV, and so the Huang–Rhys factor is 10. That makes the band 0.44 eV wide at half its height in the cold, and 0.49 eV at 300 K. The two states' parabolas cross 2.3 eV up, which is the classical barrier to capture without light. Any error in HSE06's gap passes into these energies.", "That near the valence-band top, and at so high a charge, (+2/+1) may not lie in the gap at all, given the error of the correction for the cell's size.", "The levels on the other sites are only for information, and are from r²SCAN's energies in the first supercell, counted from HSE06's valence-band top. On N2 it costs 0.30 eV more in mid-gap, and has (+3/+1) at 0.33 eV; (+1/0) shallow, about 0.029 eV from the conduction-band bottom by a hydrogen-like model. On N6 it costs 0.94 eV more in mid-gap, and has (+1/0) at 2.67 eV; (0/−1) at 2.92 eV. Another site is within 0.1 eV of the cheapest somewhere in the gap, and its donor level may differ from the reported site's by over 0.25 eV, so the real crystal may have both sites' levels.", "At a charge of 0 the electron is loosely trapped. In our tests such ones came out up to 1.1 eV deeper than in HSE06, so that charge's energy and levels aren't settled.", "These numbers aren't settled, and are only for information. With the Fermi level at the valence-band top, the formation energy came out at 1.74 eV at a charge of 0. A localised carrier's energy is from an orbital of the distorted cell without it, and moves with its band edge from r²SCAN to HSE06. Counted from the valence-band top, the runs put the level (+1/0) at 2.95 eV.", "N₂ is taken as no richer than at 1000 K and 1 bar, and all else is at 0 K. With the Fermi level less than 1.21 eV above the valence-band top its energy is below zero, so it would form until it had pushed the Fermi level back. No growth is in equilibrium with so unstable a crystal. Its own atoms' chemical potentials are on average 0.14 eV higher than those that are used, and one element's may be several times that, which would shift the formation energies, but not the levels.", "The level (+2/+1) lies inside r²SCAN's own valence band, and would leave the gap if it moved with that edge to HSE06's. An element's sites are numbered in the order in which the structure lists them. HSE06 often makes so wide a gap too narrow, by a few tenths of an eV or, in the widest, by over 2 eV, so levels may lie further from one edge or both than is given, and one just inside the true gap may be missed. The edges' error also passes into the formation energies of charged states, and of those with a shallow or localised carrier."]}, "run_times": {"this_property": ["Our DFT code, r²SCAN single point (16 atoms, 63 k-points): 9 s on 4 vCPUs (AMD EPYC 9R45).", "Our DFT code, HSE06 single point with band energies (16 atoms, 63 k-points, bands at 2 k-points): 90 s on 16 vCPUs (AMD EPYC).", "Our DFT code, r²SCAN single point with band energies (16 atoms, 108 k-points, bands at 4 k-points): 35 s on 4 vCPUs (Intel Xeon).", "Our DFT code, r²SCAN DFPT Γ-point phonons, permittivity and Born charges with their ground state (16 atoms, 100 k-points, further k-points of its own for the field's response): 64 s on 16 vCPUs (AMD EPYC).", "pydefect, finite-size charge corrections, 42 runs: 2 to 3 s each on 4 vCPUs (AMD EPYC), summing to 86 s.", "Its runs, timed or not, include those on the perfect crystal, and any on an element, but not those behind its hull of competing phases."]}}